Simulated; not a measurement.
{"formula": "In2ThBr6", "space_group": "C2/c", "property": "electric field gradients and quadrupole couplings", "method": {"name": "r²SCAN+rVV10", "program": "dft", "known_error": "In our tests on 74 crystals, 83 quadrupole couplings of various elements lay typically 10% from the measured ones, and within 25% four times in five, though small ones can be far off."}, "notes": ["The gradients are for atoms at rest. Vzz is the tensor's principal value of largest size. A coupling is the size of eQVzz/h, for the isotope's tabulated quadrupole moment Q (Stone, IAEA, INDC(NDS)-0833, 2021). A site's number counts its element's sites in the structure's order.", "Spin–orbit coupling is left out, which can move the gradients at and beside In and Th. In our tests it moved some heavy elements' by next to nothing, and Bi's in Bi₂Se₃ by over half.", "We haven't compared a gradient at Th with measurement, so the known error doesn't cover it.", "The remaining notes are on the crystal's structure and ground state.", "The gap of a halide in r²SCAN+rVV10 is typically 25 to 35% too narrow, by our tests."], "caution": "Some of these results are doubtful; see the notes after them.", "structure": {"cell": {"a": 8.81, "b": 14.362, "c": 9.014, "beta": 92.97}, "sites": [["In", "8f", 0.0038, 0.1522, 0.0067], ["Th", "4e", 0, 0.441, 0.25], ["Br", "8f", 0.037, 0.3832, 0.9437], ["Br", "8f", 0.1931, 0.0077, 0.2753], ["Br", "8f", 0.2023, 0.2745, 0.2858]], "relaxed_in": "r²SCAN+rVV10", "starting_structure": "a calculated one from the Materials Project"}, "values": {"sites": {"In": {"Vzz_1e21_V_per_m2": -3.0, "asymmetry": 0.41, "isotope": "115In", "quadrupole_coupling_size_MHz": 56.1, "highest_NQR_line_MHz": 9.21}, "Th": {"Vzz_1e21_V_per_m2": -19.3, "asymmetry": 0.79, "isotope": "229Th", "quadrupole_coupling_size_MHz": 1454, "highest_NQR_line_MHz": 398}, "Br1": {"Vzz_1e21_V_per_m2": -13.3, "asymmetry": 0.49, "Vzz_axis": "at 89° to its shortest bond (to Th)", "isotope": "79Br", "quadrupole_coupling_size_MHz": 99.2, "highest_NQR_line_MHz": 51.6}, "Br2": {"Vzz_1e21_V_per_m2": 10.6, "asymmetry": 0.95, "Vzz_axis": "at 12° to its shortest bond (to Th)", "isotope": "79Br", "quadrupole_coupling_size_MHz": 78.8, "highest_NQR_line_MHz": 45.0}, "Br3": {"Vzz_1e21_V_per_m2": 5.92, "asymmetry": 0.39, "Vzz_axis": "towards a neighbouring Th", "isotope": "79Br", "quadrupole_coupling_size_MHz": 44.2, "highest_NQR_line_MHz": 22.6}}}, "ground_state": {"method": "r²SCAN+rVV10", "program": "dft", "energy_above_hull_meV_per_atom": 0, "magnetic_order": "none"}, "notes_on_the_results": {"notes": ["By Löwdin's projections, Br1's p orbital along the axis of Vzz holds 1.86 electrons, and the two across it 1.72 each on average; Br2's p orbital along the axis of Vzz holds 1.69 electrons, and the two across it 1.82 each on average; Br3's p orbital along the axis of Vzz holds 1.74 electrons, and the two across it 1.80 each on average. These counts move charge from anions to cations, so they compare only between sites with like neighbours, and to about 0.03 electron. In our tests an imbalance of under 0.2 electron followed the gradient poorly.", "Where the asymmetry is near 1, Vzz's sign and axis say little.", "The remaining notes are on the crystal's structure and ground state.", "Learned potentials relaxed some other structures of this formula and put them higher, and DFT didn't calculate them, so one may still be lower."]}, "run_times": {"this_property": ["r²SCAN+rVV10 single point with electric field gradients (18 atoms, 72 k-points): 19 s on 16 vCPUs (AMD EPYC).", "r²SCAN+rVV10 single point (18 atoms, 72 k-points): 18 s on 16 vCPUs (AMD EPYC).", "Together these used 9.9 vCPU-minutes."]}}